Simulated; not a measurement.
{"formula": "XeF3", "space_group": "P2_1/c", "property": "orbital make-up of the electronic states", "method": {"name": "r²SCAN+rVV10, with Löwdin's projections of the states", "program": "our DFT code", "known_error": "In our tests on 61 crystals, our DFT code and VASP agreed within 0.05 eV on a centre and 1 point on a share nine times in ten, but another choice of orbitals often changes a share by 10 to 60% of itself, and typically moves a centre by 0.1 eV, or by 0.3 for an early metal's d and 0.7 for a metal's p."}, "notes": ["Our DFT code projects the states on free atoms' orbitals, made orthogonal by Löwdin's method, and our own script averages over energy, so counts and shares are approximate.", "A shell's centre is the mean energy of the middle 80% of its filled states, over all its element's atoms, and its marks are the means around their 10% and 90% points. Its count includes its share of the bonds, so a formally empty shell has one too.", "What a shell has below the lowest energy that is counted, as in the 2s bands of N, O and F, is left out, so its count can be short.", "Energies are from the valence-band top, and states are counted down to −12 eV. A shell may have gaps between its marks, so its centre is a mean and needn't be a level. Weight in a distant band can pull a mark far out, and the centre too.", "The shares of the highest filled and the lowest empty state are means over any states that are degenerate with them. Those within 0.3 eV can differ, since a flatter band nearby can outweigh that state.", "The rest of the states lies in shells that aren't named, such as most elements' outer s, or in no orbital, as between the atoms.", "These states are calculated without spin–orbit coupling, which would split Xe 5p.", "The remaining notes are on the crystal's structure and ground state.", "In a crystal of molecules, the gap in r²SCAN+rVV10 was typically 35 to 45% narrower than by G₀W₀ in our tests.", "With spin–orbit coupling a gap in r²SCAN+rVV10 is usually too narrow, so it needn't be nearer the real one than the gap without."], "structure": {"cell": {"a": 6.316, "b": 7.254, "c": 6.182, "beta": 92.58}, "sites": [["Xe", "2a", 0, 0, 0], ["Xe", "2d", 0.5, 0, 0.5], ["F", "4e", -0.0052, 0.0872, 0.6987], ["F", "4e", 0.2874, 0.5979, 0.4741], ["F", "4e", 0.3238, 0.1907, 0.3378]], "relaxed_in": "r²SCAN+rVV10", "starting_structure": "a measured one from the Crystallography Open Database"}, "values": {"filled_shells": {"Xe 5p": {"electrons_per_atom": 4.0, "centre_eV": -3.12, "lower_mark_eV": -6.9, "upper_mark_eV": -0.1}, "F 2p": {"electrons_per_atom": 5.5, "centre_eV": -2.79, "lower_mark_eV": -5.6, "upper_mark_eV": -1.1}}, "shares_within_0.3_eV_of_the_valence_band_top_percent": {"Xe 5p": 52, "F 2p": 47, "the rest": 1}, "shares_within_0.3_eV_of_the_conduction_band_bottom_percent": {"Xe 5p": 57, "F 2p": 38, "the rest": 6}, "shares_of_the_highest_filled_state_percent": {"Xe 5p": 54, "F 2p": 46, "the rest": 1}, "shares_of_the_lowest_empty_state_percent": {"Xe 5p": 58, "F 2p": 35, "the rest": 7}}, "ground_state": {"method": "r²SCAN+rVV10", "program": "our DFT code", "energy_above_hull_meV_per_atom": 3, "magnetic_order": "none"}, "notes_on_the_results": {"notes": ["The remaining notes are on the crystal's structure and ground state.", "Its volume ends 9% smaller than in the measured structure from which it began. The calculation leaves out thermal and zero-point expansion."]}, "run_times": {"this_property": ["Our DFT code, r²SCAN+rVV10 single point with density of states (16 atoms, 4×4×4 k-mesh, 648-point k-mesh for the density of states): 29 s on 16 vCPUs (AMD EPYC)."]}}